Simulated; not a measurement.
{"formula": "CoSb3", "space_group": "Im-3", "property": "the electronic and static permittivities, Born charges and optical vibrations at Γ", "method": {"name": "the dielectric response, starting from the crystal as relaxed in revPBE+D3", "program": "our DFT code", "as_run": ["Our DFT code calculated the response to a field and the vibrations at Γ by perturbation theory in revPBE+D3, for the relaxed crystal. The k-mesh may be coarse for the vibrations. It wasn't refined further, since a small error in their forces would change the static permittivity by under 4%."], "in_general": "Perturbation theory gives the electronic permittivity and, except in most magnets, the Born charges. Where it can't take the ground state's functional, another stands in. Harmonic vibrations give the ions' part. Against measurements, r²SCAN's electronic permittivity was typically 5% off (HSE06's 2%), at worst 31% high or 66% low, and the top frequency 3%. Across 120 crystals, r²SCAN's static permittivity was typically 4% off below 20, and 21% above. Our DFT code gives the electrons' response and force constants. A repeat uses VASP. Our own scripts take slopes where runs give only forces or Berry phases, impose symmetry and sum rules, find the modes, and apply Gonze and Lee's formulas.", "caveats": ["In our tests r²SCAN's ε∞ was 7% above measurement in GaAs, but 29% in Cu₂O, whose band edge has d states."]}, "notes": ["Our DFT code calculated the response to a field and the vibrations at Γ by perturbation theory in revPBE+D3, for the relaxed crystal. The k-mesh may be coarse for the vibrations. It wasn't refined further, since a small error in their forces would change the static permittivity by under 4%."], "caution": "Some of these results are doubtful; see the notes after them.", "structure": {"cell": {"a": 8.951}, "sites": [["Co", "8c", 0.25, 0.25, 0.25], ["Sb", "24g", 0, 0.1589, 0.3338]], "relaxed_in": "revPBE+D3", "starting_structure": "a measured one from the Crystallography Open Database"}, "values": {"electronic_permittivity": null, "static_permittivity": null, "refractive_index": null, "birefringence": null, "lowest_optical_vibration_at_Γ_in_cm⁻¹": null, "highest_vibration_at_Γ_without_the_longitudinal_shift_in_cm⁻¹": null, "highest_vibration_at_Γ_with_the_longitudinal_shift_in_cm⁻¹": null}, "notes_on_the_results": {"notes": ["This tool's values are printed only as calculated, and are too unsure to count as results. The response to a field didn't converge with the k-points. Our DFT code puts the error of ε∞ at 8.3.", "Electronic permittivity ε∞, with the ions held: 30.51. Well below the gap and above the vibrations, the mean gives a refractive index of 5.523. In revPBE+D3, whose gaps are usually too narrow, the least direct gap is only 0.32 eV, so the index and the figures that follow from it may be too large. In our tests r²SCAN's ε∞ was 7% above measurement in GaAs, but 29% in Cu₂O, whose band edge has d states.", "Born charges in e, as means over directions: Co −6.46 (principal values −6.99, −6.99 and −5.40), Sb +2.15 (principal values +1.71, +1.86 and +2.88).", "Static permittivity, with the ions free and the cell held: 39.2. Of the 8.66 that the ions add to the mean, 2.54 comes from the vibration at 258 cm⁻¹ (kinetic energy 86% Co and 14% Sb), 2.47 from that at 123 cm⁻¹ (88% Sb and 12% Co) and 1.65 from that at 288 cm⁻¹ (83% Co and 17% Sb). The lowest vibration that adds 0.1 or more is at 79 cm⁻¹ (98% Sb), and adds 0.15. The polar vibrations' mean frequency, weighted by what each adds and taken over inverse squares, is 175 cm⁻¹.", "Optical vibrations at Γ, without the longitudinal shift, run from 79 to 288 cm⁻¹, and number 45. The lowest one's kinetic energy is 98% Sb, and the highest one's 83% Co and 17% Sb. With the field that a long polar wave brings, the highest frequency in any direction is 302 cm⁻¹."], "on_the_method": {"caveats": ["This tool's values are printed only as calculated, and are too unsure to count as results.", "In revPBE+D3, whose gaps are usually too narrow, the least direct gap is only 0.32 eV, so the index and the figures that follow from it may be too large."]}}, "run_times": {"this_calculation": ["Our DFT code, revPBE+D3 DFPT Γ-point phonons, permittivity and Born charges with their ground state (16 atoms, 5×5×5 k-mesh, 10×10×10 k-mesh for the field's response in a reduced basis): 12 min on 16 vCPUs (Intel Xeon).", "Our DFT code, revPBE+D3 DFPT permittivity and Born charges with their ground state (16 atoms, 8×8×8 k-mesh, 12×12×12 k-mesh for the field's response in a reduced basis): 2.1 min on 32 vCPUs (AMD EPYC).", "Together these used 4.4 vCPU-hours."]}}